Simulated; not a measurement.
{"formula": "SrY2IrO6", "space_group": "P2_1/c", "property": "relaxed structure and formation energy", "method": {"name": "r²SCAN", "program": "Our DFT code, and our DFT code for spin–orbit coupling, in r²SCAN's locally collinear form", "known_error": "On oxides and halides in our tests, it missed measured formation enthalpies by 0.07 eV per atom and volumes by 1% on average. Its competing phases and elements may have used any of our builds. Put on one zero, their energies agreed within 0.13 meV per atom in nine of ten, but about one magnetic run in fifty ended in another state."}, "notes": ["The values with spin–orbit coupling rest on a further run, with no atom moved and the spins started along c. All the others leave it out. In our tests on six compounds, our DFT code and VASP differed by 0.01 eV per atom on average in the coupling's effect on the formation energy.", "The hull is built from a list of measured and predicted phases of these elements, in the same method. Most of those were relaxed by a learned potential and then loosely by DFT, which in a few left the potential's cell as it was.", "In our tests the cohesive energies of 22 transition metals missed by 0.4 eV per atom on average, and a compound carries its elements' errors in proportion.", "A label such as O1 counts that element's sites, in the structure's order.", "The formation energy is relative to fcc Sr (ferromagnetic in r²SCAN, unlike the real metal; the moments lower that metal by about 8 meV per Sr atom), hcp Y (ferromagnetic in r²SCAN, unlike the real metal; the moments lower that metal by about 40 meV per Y atom), fcc Ir and O₂ molecules.", "Our list of phases has no other structure of this formula, so none was compared.", "Its gap is called direct or indirect in the zone of the magnetic cell, which is twice as large as the crystal's primitive cell and folds its bands.", "The magnetic orders were compared without spin–orbit coupling, which is strong on Ir, and can change which is lowest.", "r²SCAN can choose the wrong magnetic order, or give one to a crystal that really has none."], "caution": "Some of these results are doubtful; see the notes after them.", "values": {"formation_energy_eV_per_atom": -2.71, "energy_above_hull_meV_per_atom": 155, "cohesive_energy_eV_per_atom": 6.13, "band_gap_eV": 0.43, "gap_is_direct": false, "least_direct_gap_eV": 0.46, "density_g_per_cm3": 6.69, "volume_Å3_per_atom": 13.75, "magnetic_order": "antiferromagnetic", "kind_of_order_is_decided_in_this_method": true, "net_moment_μB_per_formula_unit": 0.0, "formation_energy_with_spin_orbit_eV_per_atom": -2.732, "band_gap_with_spin_orbit_eV": 0.58, "dimensions_of_bonding": 3, "is_polar": false, "nearest_neighbours_Å": {"Ir–O": 1.97, "Y–O": 2.23, "Sr–O": 2.32}, "neighbours": {"Y": "6 O at 2.23 to 2.45 Å", "Sr": "6 O (2 at 2.32, 2 at 2.55 and 2 at 2.62 Å) [2 more O at 3.47 Å]", "Ir": "6 O (2 at 1.97, 2 at 2.05 and 2 at 2.09 Å) [IrO₆ octahedron, angles 85 to 95°]", "O1": "1 Ir at 1.97 Å, 2 Y at 2.23 and 2.39 Å and 1 Sr at 2.32 Å", "O2": "1 Ir at 2.05 Å, 2 Y at 2.28 and 2.45 Å and 1 Sr at 2.55 Å", "O3": "1 Ir at 2.09 Å, 2 Y at 2.23 and 2.25 Å and 1 Sr at 2.62 Å"}, "shortest_distances_of_other_pairs_Å": {"Y–Ir": 3.28, "Y–Sr": 3.32, "Y–Y": 3.7}, "lowest_mixture_of_other_formulas": [{"formula": "Sr2YIrO6", "space_group": "P2_1/c", "share_of_atoms": 0.5, "formation_energy_eV_per_atom": -2.603, "structure_is_from": "the Materials Project"}, {"formula": "Y2O3", "space_group": "Ia-3", "share_of_atoms": 0.281, "formation_energy_eV_per_atom": -3.871, "structure_is_from": "the Materials Project"}, {"formula": "Y2Ir2O7", "space_group": "Fd-3m", "share_of_atoms": 0.206, "formation_energy_eV_per_atom": -2.303, "structure_is_from": "the Materials Project"}, {"formula": "Ir", "share_of_atoms": 0.013}], "energy_above_that_mixture_meV_per_atom": 155}, "structure": {"cell": {"a": 5.515, "b": 5.986, "c": 10, "beta": 123.61}, "sites": [["Y", "4e", 0.213, 0.0373, 0.7203], ["Sr", "2a", 0, 0, 0], ["Ir", "2d", 0.5, 0, 0.5], ["O", "4e", 0.162, 0.1533, 0.4772], ["O", "4e", 0.2251, 0.7359, 0.3835], ["O", "4e", 0.4295, 0.1246, 0.2865]], "relaxed_in": "r²SCAN", "before_relaxation": {"source": "a guess, made by putting other elements into a known structure and scaling its cell", "space_group": "P2_1/c", "cell": {"a": 5.745, "b": 5.869, "c": 9.985, "beta": 125.06}, "sites": [["Y", "4e", 0.2383, 0.0486, 0.7492], ["Sr", "2a", 0, 0, 0], ["Ir", "2d", 0.5, 0, 0.5], ["O", "4e", 0.1612, 0.2057, 0.453], ["O", "4e", 0.2507, 0.711, 0.4528], ["O", "4e", 0.3391, 0.0229, 0.2519]]}}, "notes_on_the_results": {"notes": ["DFT reaches this structure both by itself and after a learned potential has taken the relaxation's first steps. No distortion of lower symmetry was looked for, except any that an order of spins or orbitals brings, so the crystal may be unstable against one.", "The crystal's relaxation moved far from the starting structure.", "Through its 6 O, Y shares a face with 1 Sr, edges with 1 Y and 2 Ir, and corners with 4 Y (Y–O–Y 118 to 136°), 3 Sr and 2 Ir. Through its 6 O, Sr shares faces with 2 Y, and corners with 6 Y and 6 Ir. Through its 6 O, Ir shares edges with 4 Y, and corners with 4 Y and 6 Sr.", "Without a U, the gap in r²SCAN of a compound with moments on an open d shell can be several times too narrow.", "Spin–orbit coupling takes its largest spin moment from 0.48 to 0.11 μB.", "The two runs' gaps are 0.60 eV with the coupling and 0.45 eV without it, and the gap that is given adds that change to the ground state's own. With the coupling, single spins ended up to 24° from their starting order and axis, so its changes include that.", "With spin–orbit coupling, Ir's spin density can point many ways within each atom, and r²SCAN has no unique form for that. The run with it takes the locally collinear form, which follows the spin's direction at each point. The gap and Ir's spin can depend strongly on that choice, and on the code. The projected form, which is our DFT code's default and takes only the spin along one axis, tends to give narrower gaps, and the multicollinear form wider ones. None is known to be the most accurate. We haven't tested this form's energies or densities of states against another code."]}, "run_times": {"relaxation_and_ground_state": ["The learned potential PET-MAD, first guess at the structure, which DFT may not use (20 atoms): 16 s on 4 vCPUs (AMD EPYC).", "Our DFT code, r²SCAN single point, 3 runs (20 atoms): from 17 s (72 k-points, light settings) to 37 s (36 k-points, spin-polarised) on 4 vCPUs (AMD EPYC), summing to 90 s.", "Our DFT code, r²SCAN single point, 16 runs (spin-polarised): from 10 s (20 atoms, 72 k-points, light settings) to 35 s (40 atoms, 80 k-points) on 16 vCPUs (AMD EPYC), summing to 6.0 min.", "Our DFT code, r²SCAN relaxation, 2 runs (20 atoms, spin-polarised): 55 s (36 k-points, 18 steps) and 2.2 min (150 k-points, 8 steps) on 16 vCPUs.", "Our DFT code, r²SCAN single point with band energies, 2 runs (40 atoms, 80 k-points, spin-polarised): 37 s (bands at 10 k-points) and 1.8 min (bands at 94 k-points) on 16 vCPUs (AMD EPYC).", "Our DFT code, r²SCAN single point with band energies (40 atoms, 24 k-points, bands at 14 k-points, spin-polarised): 20 s on 16 vCPUs (Intel Xeon).", "Our DFT code, r²SCAN+SOC single point with band energies (40 atoms, 24 k-points, bands at 14 k-points, with a search for the band edges over many further k-points): 6.2 min on 16 vCPUs (Intel Xeon).", "Together these used 5.0 vCPU-hours."]}}